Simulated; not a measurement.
{"step": "SiClF3* → SiF3* + Cl*", "face": "CoSi(100)", "about": "Part of a network of reactions for the thermal atomic layer deposition of CoSi on itself. The slab was cut from the crystal at rev-vdW-DF2's lattice (a = 4.419 Å), and is 7.5 Å thick, with its lowest 50% of atoms held and Co and Si outermost. In rev-vdW-DF2 it had the lowest surface energy, by only 1 to 3%, of 29 endings of 6 low-index faces that aren't polar, each in its smallest cell, at chemical potentials midway between those of the film's equilibria with its two neighbouring solids. In rev-vdW-DF2's tests of this slab with Cl, CO and an adatom, a finer k-mesh than the energies' moved an energy of adsorption by up to 0.008 eV (0.5%), a wider cell (where the site was the same) by 0.005 eV (0.3%), and more held layers by 0.01 eV (0.7%), where the percentages are of those energies' mean size. The clean slab has no moment in rev-vdW-DF2, but r²SCAN+rVV10 has a magnetic state that is 20 meV an atom lower, which isn't used.", "method": "Plane-wave PAW DFT in our DFT code. rev-vdW-DF2 made the structures and vibrations, from starts that learned potentials proposed, and r²SCAN+rVV10, optB88-vdW and RPBE are single points on those structures. optB88-vdW is close kin to rev-vdW-DF2, so their agreement shows little, and RPBE has no dispersion, so it binds large fragments too weakly. A star marks what is adsorbed. Each fragment is alone in its cell on a clean face, where a film that grows is crowded and rough. Energies are electronic, with no zero-point energy unless they say so. The slab is Co48Si48, with its lowest 48 atoms held, in a cell of 1.17 nm² by 25 Å, with a dipole correction. Its k-mesh is 2×2 shifted for structures and 3×3 for energies, which are extrapolated from a Gaussian smearing of 0.2 eV. Each energy had a search for lower electronic states. rev-vdW-DF2's also tested for a magnet, and the other methods have spin only where it found one. Wavenumbers are with the slab held still, so by the reduced mass the stretch of a bond to one of its atoms is too low, by up to about half where that atom is much the lighter. Reactants and products are each at their lowest found, and apart, from runs that aren't among those timed here. For a metal complex that any cycle doses, a whole silane, H2, O2, O3 and N2O, that is only among the forms in which it lands from the gas. Free molecules and solids were relaxed in rev-vdW-DF2 too, in cells and meshes of their own, and each method has one cutoff for them and the slab. Atoms count as bonded within 1.22 times the sum of their covalent radii plus 0.1 Å, and hollows of different stacking aren't told apart.", "search": "The learned potential PET-MAD began 18 scans and 40 guesses with the bonds half made, and refined the lowest, which it also tried at 24 other places. Another learned potential climbed from 32 copies of the lowest tops. DFT tried 3 of the lowest paths, and a lower one may exist. Moves between sites and conformers are taken to be faster than the step. One calculator jumped between all these structures, which is the likely cause of any warning on its trajectory's energy.", "known_errors": ["Against 15 barriers of small molecules on Ru, Rh, Ir and NiAl, derived from measurements (three are those of functionals that match molecular beams, one of them RPBE), the mean absolute error was 0.41 eV (46% of the mean size) in rev-vdW-DF2, 0.50 (55%) in r²SCAN+rVV10, 0.35 (39%) in optB88-vdW and 0.16 (18%) in RPBE. On average rev-vdW-DF2 put the 7 from the gas 0.56 eV (77%) too low, the 5 splittings on the surface 0.29 eV (31%) too low and the 3 recombinations 0.28 eV (22%) too high. In rev-vdW-DF2, 29 differences between them of over 0.2 eV (0.87 on average) were 58% off, and 86% had the right sign. So rev-vdW-DF2 missed our pass mark (0.2 eV and 25%, with differences under 50% off and 85% right in sign). RPBE met it. Trends between faces are barely tested. No measured case had a halogen, a precursor or a large ligand, or was on Mo or a silicide.", "A random 162 steps were searched again on PET-MAD alone, about three times as hard and from another seed. In rev-vdW-DF2 its top was over 0.1 eV lower (about 14% of a typical barrier) in 24, and that much higher in 11. Only 10 of the lower ones were converged saddles that lead to the products, and those were at most 0.5 eV lower.", "As a test of the program alone, VASP made r²SCAN+rVV10 single points on the same structures for 1099 steps of smaller fragments without spin. Its barriers differed from our DFT code's by a mean 0.004 eV (0.6% of their mean size), and by at most 0.03."], "outcome": "The top is a saddle that was converged on DFT's forces, with a negative curvature along its mode. DFT relaxations from its two sides gave the structures before and after it. Those could stop at 0.05 eV/Å, so either may be a shelf and no true minimum. It's the highest point of a path of several stages, not all of which DFT followed. ", "top_above_the_reactants_eV": {"rev-vdW-DF2": 0.41, "r²SCAN+rVV10": 0.45, "optB88-vdW": 0.43, "RPBE": 0.56, "range": "0.15 eV, 32% of their mean size (0.04 eV without RPBE)"}, "top_above_the_free_molecule_eV": {"rev-vdW-DF2": -0.01, "r²SCAN+rVV10": -0.09, "optB88-vdW": -0.05, "RPBE": 0.77, "range": "0.86 eV, 374% of their mean size (0.08 eV without RPBE)", "signs": "differ, but only by RPBE's"}, "reaction_energy_eV": {"rev-vdW-DF2": -1.01, "r²SCAN+rVV10": -1.0, "optB88-vdW": -1.0, "RPBE": -0.91, "range": "0.10 eV, 10% of their mean size (0.01 eV without RPBE)", "signs": "agree"}, "rates": {"about": "By transition-state theory, at kT/h over the highest in free energy of the top and the two sides, with no tunnelling, diffusion or count of equivalent paths. Where two fragments meet, a constant is per site, and is to be multiplied by both coverages. The adsorbate's atoms vibrate harmonically on a rigid slab, with imaginary modes and those under 50 cm⁻¹ raised to that, which understates the entropy of what is loosely bound.", "°C": [200, 300, 400], "forward": {"rev-vdW-DF2_zero_point_change_to_the_top_eV": -0.02, "rev-vdW-DF2_prefactor_over_the_top_at_300_°C_per_s": "1.1e+12", "log10_rate_constant_per_s": {"rev-vdW-DF2": [7.9, 8.6, 9.1], "r²SCAN+rVV10": [7.5, 8.3, 8.9], "optB88-vdW": [7.7, 8.4, 9.0], "RPBE": [6.2, 7.3, 8.0], "range": [1.7, 1.3, 1.1], "range_without_RPBE": [0.4, 0.3, 0.2]}}, "backward": {"rev-vdW-DF2_zero_point_change_to_the_top_eV": 0.01, "rev-vdW-DF2_prefactor_over_the_top_at_300_°C_per_s": "2.1e+12", "log10_rate_constant_per_s": {"rev-vdW-DF2": [-2.8, -0.2, 1.7], "r²SCAN+rVV10": [-3.1, -0.4, 1.4], "optB88-vdW": [-3.0, -0.3, 1.6], "RPBE": [-3.4, -0.7, 1.3], "range": [0.6, 0.5, 0.4], "range_without_RPBE": [0.3, 0.2, 0.3]}}, "from_the_gas": {"about": "Of an ideal gas that is trapped at every collision, and then either leaves or takes this step, on 15 sites a nm².", "collisions_per_site_and_s_at_10_Pa": [7400.0, 6700.0, 6200.0], "log10_chance_per_collision": {"rev-vdW-DF2": [-4.3, -4.1, -3.9], "r²SCAN+rVV10": [-3.3, -3.3, -3.3], "optB88-vdW": [-3.8, -3.7, -3.6], "RPBE": [-12.5, -10.9, -9.7], "range": [9.2, 7.6, 6.4], "range_without_RPBE": [1.0, 0.8, 0.6]}}}, "in_rev-vdW-DF2": {"apart": {"SiClF3*": "Cl to 1 Co", "Cl*": "Cl to 1 Co and 1 Si", "SiF3*": "Si to 1 Co"}, "along_the_path": {"before": {"eV_against_the_top_on_the_structures_mesh": -0.41, "parting_Si2–Cl5_Å": 2.04, "bonded": "Cl to 1 Co"}, "top": {"eV_against_the_top_on_the_structures_mesh": 0.0, "parting_Si2–Cl5_Å": 2.14, "bonded": "Si to 1 Co; Cl to 1 Co"}, "after": {"eV_against_the_top_on_the_structures_mesh": -0.51, "parting_Si2–Cl5_Å": 2.96, "bonded": "Si to 1 Co; Cl to 1 Co and 1 Si"}}, "at_the_top": {"bonds_to_the_slab_Å": {"Si2–Co(s)": [2.74], "Cl5–Co(s)": [2.35]}, "own_bonds_Å": {"F1–Si2": 1.61, "Si2–F3": 1.6, "Si2–F4": 1.6, "Si2–Cl5": 2.14}, "bader_charge_e": -0.26, "bader_charges_e": {"F1": -0.87, "Si2": 2.98, "F3": -0.83, "F4": -0.85, "Cl5": -0.68}, "work_function_eV": {"clean": 4.79, "with_it": 5.24}, "d_band_centre_of_the_bonded_atoms_when_clean_eV": -1.05, "largest_move_of_a_slab_atom_Å": 0.23, "wavenumbers_cm-1": "103i 33 44 50 71 157 183 222 279 306 351 450 768 846 895", "structure_Å": "F1 0.00 0.00 2.21; Si2 1.43 0.60 2.64; F3 1.03 1.04 4.12; F4 2.43 -0.62 2.82; Cl5 2.63 2.34 2.30; Co(s) 2.00 1.61 0.16"}}, "notes": ["SiClF3* is taken as it lands from the gas, with no full bond from its Si to the slab. A form with one may be much lower, and may be the one in which it lands on another face.", "In RPBE the reactant lies above the free molecule at this structure, so that method's rates here mean little."], "run_times": ["a search for a fragment's poses with the learned potential PET-MAD (101 atoms): 1,107 s on 16 vCPUs (Intel Xeon).", "a search for a step's saddles with the learned potential PET-MAD (101 atoms): 2,042 s on 16 vCPUs (AMD EPYC).", "rev-vdW-DF2 search for a saddle and its ends in our DFT code, with the learned potential PET-MAD choosing the steps, 2 runs (101 atoms): 531 to 972 s each on 16 vCPUs (AMD EPYC).", "rev-vdW-DF2 relaxation of a slab in our DFT code (96 atoms): 26 s on 16 vCPUs (AMD EPYC).", "rev-vdW-DF2 single point on a slab in our DFT code, with a search for lower electronic states, 3 runs (96 to 101 atoms): 18 to 952 s each on 16 vCPUs (AMD EPYC).", "r²SCAN+rVV10 single point on a slab in our DFT code, with a search for lower electronic states, 2 runs (96 to 101 atoms): 173 to 306 s each on 16 vCPUs (AMD EPYC, Intel Xeon).", "optB88-vdW single point on a slab in our DFT code, with a search for lower electronic states, 2 runs (96 to 101 atoms): 42 to 115 s each on 16 vCPUs (AMD EPYC, Intel Xeon).", "RPBE single point on a slab in our DFT code, with a search for lower electronic states, 2 runs (96 to 101 atoms): 36 to 122 s each on 16 vCPUs (AMD EPYC, Intel Xeon).", "searches for saddles and their ends with a learned potential, and not DFT (101 atoms): 32 s on one shared H100.", "rev-vdW-DF2 force constants of an adsorbate by finite differences in our DFT code (101 atoms): 542 s on 16 vCPUs (AMD EPYC)."]}